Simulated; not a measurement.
{"formula": "Ag2ZnSiS4", "space_group": "Pc", "property": "point defect", "of": {"defect": "Fe on Zn's site"}, "method": {"name": "HSE06 supercell at one k-point, with the atoms held where r²SCAN left them after a search in PBEsol, and corrected for its size", "program": "VASP 6.6.1, with our DFT code for the band gap and the permittivities, and pydefect 0.10.1 for the correction", "known_error": "Twelve levels of V to Ni in five semiconductors, none an oxide or halide, lay 0.2 eV too near the valence band on average and up to 0.75."}, "notes": ["Charges from +4 to −2 were calculated, in a supercell of 64 atoms whose images lie 12.1 Å apart. There, at one mean-value k-point, away from Γ, VASP relaxed 32 defect structures with PBEsol, and then, with r²SCAN, the best at each charge that the defect held. A relaxation stops, often at its first step in the second functional, once it is predicted to gain under 4 meV more in the first or 8 meV in the second, and that gain is counted. One that runs out of steps may have up to 50 meV left. The size correction (after Kumagai and Oba) uses a static permittivity of 8.5 to 8.7 by axis.", "Where Fe has a partly filled d or f shell, its levels are less sure, since its structures and spins are r²SCAN's, and a hybrid too can misplace such a shell.", "An electron that might trap itself beside it wasn't sought. Only the nearest neighbours are listed, so longer bonds may be left out.", "The remaining notes are on the crystal's structure and ground state.", "r²SCAN puts Cu's and Ag's filled d levels too high, so such a compound's gap is typically 0.6 to 1.1 eV too narrow, and can close."], "caution": "Some of these results are doubtful; see the notes after them.", "structure": {"cell": {"a": 6.427, "b": 6.553, "c": 10.163, "beta": 128.8}, "sites": [["Ag", "2a", 0, 0.1536, 0], ["Ag", "2a", 0.234, 0.3205, 0.7475], ["Zn", "2a", 0.7418, 0.3142, 0.242], ["Si", "2a", 0.4979, 0.184, 0.4951], ["S", "2a", 0.1529, 0.1994, 0.4816], ["S", "2a", 0.4096, 0.3156, 0.2733], ["S", "2a", 0.6124, 0.1265, 0.0075], ["S", "2a", 0.8166, 0.3406, 0.7188]], "relaxed_in": "r²SCAN", "starting_structure": "a calculated one from the Materials Project"}, "values": {"host_band_gap_eV": 2.95, "stable_charges": [1, 0, -1], "transition_levels": [{"charges": "+1/0", "above_valence_band_eV": 0.28, "below_conduction_band_eV": 2.67}, {"charges": "0/-1", "above_valence_band_eV": 2.87, "below_conduction_band_eV": 0.09}]}, "ground_state": {"method": "r²SCAN", "program": "our DFT code", "energy_above_hull_meV_per_atom": 0, "magnetic_order": "none"}, "notes_on_the_results": {"notes": ["VASP then ran HSE06 on three of the defect's structures and on the perfect cell, with the atoms held. Those are the states that were stable in r²SCAN or might become so, and the hybrid hasn't tested any other charge. The valence-band top is the perfect cell's highest level, moved by r²SCAN's step from its k-point to the true top, and the gap of 3.0 eV is HSE06's by our DFT code.", "As the Fermi level rises through the gap, the defect's charge goes from +1 to 0, then −1. (+1/0) lies 0.28 eV above the valence-band top and 2.67 eV below the conduction-band bottom. (0/−1) lies 2.87 eV above the valence-band top and 0.09 eV below the conduction-band bottom.", "Counting from the valence-band top, the study from r²SCAN's energies, in the same gap, has (+1/0) at 0.84 eV; (0/−1) at 2.58 eV.", "At a charge of 0, with four unpaired electrons and 95% of the atoms' spin on one Fe, it has 4 S at 2.31 to 2.36 Å, where Zn had 4 S at 2.32 to 2.36 Å. At a charge of −1, with three unpaired electrons and 99% of the atoms' spin on one Fe, it has 4 S at 2.29 to 2.34 Å, where Zn had 4 S at 2.32 to 2.36 Å. At a charge of +1, with five unpaired electrons and 85% of the atoms' spin on one Fe, it has 4 S at 2.29 to 2.32 Å, where Zn had 4 S at 2.32 to 2.36 Å.", "The level (0/−1) lies so near the conduction-band bottom that the charge −1 may not be stable. HSE06 often makes so wide a gap too narrow, by a few tenths of an eV or, in the widest, by over 2 eV, so levels may lie further from one edge or both than is given, and one just inside the true gap may be missed."]}, "run_times": {"this_property": ["Our DFT code, r²SCAN single point (16 atoms, 36 k-points): 14 s on 4 vCPUs (AMD EPYC).", "Our DFT code, HSE06 single point with band energies (16 atoms, 36 k-points, bands at 1 k-point): 2.1 min on 16 vCPUs (AMD EPYC).", "Our DFT code, r²SCAN single point with band energies (16 atoms, 60 k-points, bands at 4 k-points): 22 s on 4 vCPUs (AMD EPYC).", "Our DFT code, r²SCAN DFPT Γ-point phonons, permittivity and Born charges with their ground state (16 atoms, 48 k-points, further k-points of its own for the field's response): 1.8 min on 16 vCPUs (AMD EPYC).", "pydefect, finite-size charge corrections, 38 runs: 1 to 3 s each on 4 vCPUs (AMD EPYC), summing to 82 s.", "Its runs, timed or not, include those on the perfect crystal, and the semilocal search for the defect's structures."]}}